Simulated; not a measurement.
{"formula": "K6CoF8", "space_group": "R-3m", "property": "band gap", "method": {"name": "HSE06, without phonons or spin–orbit coupling", "program": "dft", "known_error": "In our tests on 44 magnetic insulators of 3d metals, HSE06 missed the measured gap, mostly an edge of absorption, by 0.7 eV on average, and was usually too wide."}, "notes": ["The least direct gap is taken within one spin.", "Excitations within a partly filled d shell can absorb light far below this gap.", "Coordinates of k are in the reciprocal axes of the conventional cell.", "The remaining notes are on the crystal's structure and ground state.", "r²SCAN+U can choose the wrong magnetic order, or give one to a crystal that really has none.", "With a U, an order of the d orbitals can distort a crystal far more than it really does."], "caution": "Some of these results are doubtful; see the notes after them.", "structure": {"cell": {"a": 7.375, "c": 17.991}, "sites": [["K", "9d", 0.5, 0, 0.5], ["K", "9e", 0.5, 0, 0], ["Co", "3a", 0, 0, 0], ["F", "6c", 0, 0, 0.2498], ["F", "18h", 0.1338, 0.8662, 0.0666]], "relaxed_in": "r²SCAN+U (U = 2.3 eV on Co)", "starting_structure": "a calculated one, made by putting other elements into a structure from the Materials Project or the Crystallography Open Database and relaxing it with the learned potential PET-OMat"}, "values": {"band_gap_eV": 4.6, "gap_type": "between opposite spins", "valence_top_at": "zone-boundary point k = (0, 0.5, 1)", "conduction_bottom_at": "Γ", "least_direct_gap_eV": 4.67, "least_direct_gap_at": "Γ", "sizes_of_the_largest_moments_within_atomic_spheres_μB": {"Co": 2.68}}, "ground_state": {"method": "r²SCAN+U", "program": "dft", "energy_above_hull_meV_per_atom": 26, "band_gap_eV": 3.88, "magnetic_order": "ferromagnetic", "kind_of_order_is_decided_in_this_method": false}, "notes_on_the_results": {"notes": ["Those differ slightly, which adds to the error of any difference between the runs, and can by itself fail a check.", "The valence top is in the minority spin, and the conduction bottom in the other.", "HSE06's state is the lower of two that were found with the d or f orbitals filled differently, by 87 meV per atom.", "The remaining notes are on the crystal's structure and ground state.", "The crystal's structure is within 0.1 Å of space group Fm-3m.", "The crystal's relaxation began in space group Fm-3m with 15 atoms in the primitive cell, and didn't keep that symmetry.", "The magnetic order is undecided, since the lowest states are too close to rank with confidence. The spins lie 7.4 Å or more apart and hardly couple, so they would be paramagnetic at all but the lowest temperatures."]}, "run_times": {"this_property": ["HSE06 single point with band energies (15 atoms, 3×3×3 k-mesh, bands at 3 k-points, spin-polarised): 3.3 min on 16 vCPUs (Intel Xeon).", "PBEsol+U single point (15 atoms, 2×2×2 k-mesh, spin-polarised): 10 s on 4 vCPUs (Intel Xeon).", "PBEsol+U search for the lowest filling of the orbitals (15 atoms, 2×2×2 k-mesh, spin-polarised, light settings): 79 s on 4 vCPUs (Intel Xeon).", "PBEsol+U single point, 5 runs (15 atoms, 2×2×2 k-mesh, spin-polarised): 11 to 13 s each on 4 vCPUs (Intel Xeon), summing to 60 s.", "HSE06 single point with band energies (15 atoms, 3×3×3 k-mesh, bands at 3 k-points, spin-polarised): 52 s on 16 vCPUs (Intel Xeon).", "Together these used 76 vCPU-minutes."]}}